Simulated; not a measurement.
{"formula": "HfNb4Ir5", "space_group": "P4/mmm", "property": "Bader charges", "method": {"name": "r²SCAN, with Bader's analysis of the density", "program": "our DFT code", "known_error": "In our tests on over 100 crystals, our DFT code's and VASP's mean charges of an element differed by 0.01 e in the median, and by about 0.3 e at most, in perchlorates, where our DFT code's match a calculation with all the electrons."}, "notes": ["Sites are numbered by element in the order of the structure's list, and are given only where an element's atoms differ by 0.05 e or more.", "A Bader charge is not an oxidation state: in a salt it's usually smaller, and in an alloy it also counts how the atoms share the space.", "Our own script averages the atoms' charges, and gives any maximum of the density on a bond between two like atoms of a non-metal or metalloid to those atoms.", "Electrons between the atoms, as in an electride, count as an atom's unless the density has a maximum there.", "The values leave out spin–orbit coupling."], "values": {"mean_charges_e": {"Hf": 1.63, "Nb": 1.25, "Ir": -1.33}, "charges_of_unlike_sites_e": {"Ir1": -1.25, "Ir2": -1.43, "Ir3": -1.26}, "mean_basin_volumes_Å3": {"Hf": 12.0, "Nb": 12.8, "Ir": 19.6}}, "structure": {"cell": {"a": 2.905, "c": 19.095}, "sites": [["Hf", "1a", 0, 0, 0], ["Nb", "2g", 0, 0, 0.2004], ["Nb", "2g", 0, 0, 0.4001], ["Ir", "1d", 0.5, 0.5, 0.5], ["Ir", "2h", 0.5, 0.5, 0.1006], ["Ir", "2h", 0.5, 0.5, 0.3001]], "relaxed_in": "r²SCAN", "starting_structure": "a calculated one from the Alexandria database"}, "ground_state": {"method": "r²SCAN", "program": "our DFT code", "energy_above_hull_meV_per_atom": 51, "magnetic_order": "none"}, "run_times": {"this_property": ["Our DFT code, r²SCAN single point with Bader charges (10 atoms, 576 k-points): 35 s on 4 vCPUs (AMD EPYC)."]}}